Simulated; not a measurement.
{"formula": "Be2Si2AsP3", "space_group": "C2", "property": "large polarons", "method": {"name": "r²SCAN, by Fröhlich's model and Feynman's solution of it, from the band masses, the Born charges and the vibrations at Γ", "program": "dft", "known_error": "In our tests on six simple semiconductors and halides, the electrons' coupling lay within 20% of the value that follows from measurements in five (listed by Devreese, arXiv:cond-mat/0004497) and was half of it in CuCl (whose measured phonon we took from memory), and holes, edges of d or f bands and compounds of Pb, Bi or Po weren't tested."}, "notes": ["Spin–orbit coupling is left out. Where an edge is made of the levels of As, other than s levels, it can change that carrier's mass severalfold, and the other values change with the mass.", "Masses are in electron masses, at the polar phonons' energy from each band edge, and α is the Fröhlich coupling. The model leaves out short-range forces, which can trap a carrier whatever its α.", "Here k is in the reciprocal vectors of the cell that is given.", "The remaining notes are on the crystal's structure and ground state.", "The gap in r²SCAN is typically 20 to 30% too narrow, by our tests."], "caution": "Some of these results are doubtful; see the notes after them.", "values": {"electron_frohlich_coupling": 0.116, "electron_polaron_binding_meV": 7.3, "electron_polaron_mass_m_e": 0.41, "hole_frohlich_coupling": 0.141, "hole_polaron_binding_meV": 8.9, "hole_polaron_mass_m_e": 0.43, "mean_longitudinal_polar_phonon_meV": 63}, "structure": {"cell": {"a": 11.519, "b": 5.168, "c": 5.173, "beta": 116.53}, "sites": [["Be", "4c", 0.128, 0, 0.8702], ["Si", "4c", 0.1268, 0.4868, 0.3824], ["As", "2a", 0, 0.761, 0], ["P", "2b", 0, 0.2283, 0.5], ["P", "4c", 0.25, 0.2424, 0.2379]], "relaxed_in": "r²SCAN", "starting_structure": "a calculated one from the Open Quantum Materials Database"}, "ground_state": {"method": "r²SCAN", "program": "dft", "energy_above_hull_meV_per_atom": 4, "magnetic_order": "none"}, "notes_on_the_results": {"notes": ["ε∞ is 8.94 and ε₀ is 10.1, and 1/ε∞ − 1/ε₀, as a mean over directions, is 0.0125. The longitudinal polar modes that screen most lie between 31 and 75 meV.", "Electrons, at the zone-boundary point k = (1, 0, 0): the conductivity mass is 0.41, and α uses ⟨√m⟩² = 0.39. Summed over the polar modes, α is 0.12, and with a mean phonon of 63 meV the length √(ħ/2mω) is 12.4 Å. The polaron is bound by 7.3 meV, and its mass is 0.41. Another valley at Γ, 0.12 eV further from the gap, is left out.", "Holes, at Γ: the conductivity mass is 0.42, and α uses ⟨√m⟩² = 0.58, over 3 bands. Summed over the polar modes, α is 0.14, and with a mean phonon of 63 meV the length √(ħ/2mω) is 10.2 Å. The polaron is bound by 8.9 meV, and its mass is 0.43. By direction and band, the masses run from about 0.13 to 3.4 or more, so one mass stands for them only roughly.", "Each band within 0.12 eV of an edge is calculated out to 0.4 Å⁻¹ from it, and interpolated smoothly between the calculated directions. The conductivity mass is from the carriers' mean squared speed in those bands, by Boltzmann's weights. Their kT is set to two fifths of the phonons' energy, so that a parabolic band's current would be carried at that energy.", "For the coupling and the range of masses, a band is taken as a parabola in each direction, which understates α and the polaron's mass where it flattens further out. Where it doesn't reach the phonons' energy, the parabola is fitted where it comes nearest to that, and is rough. In the coupling, a split-off band counts by its Boltzmann factor at 300 K, or is left out if it's over 0.04 eV away and flat in some direction. A polaron's mass is the conductivity mass times the factor that Feynman's whole solution gives for the ellipsoid that best fits its band.", "With so narrow a calculated gap, ε∞ and a light band's mass can be far off, and the polarons' values with them."]}, "run_times": {"this_property": ["r²SCAN DFPT Γ-point phonons, permittivity and Born charges with their ground state (8 atoms, 144 k-points, 288-point k-mesh for the field's response in a reduced basis): 3.4 min on 16 vCPUs (Intel Xeon).", "r²SCAN single point with band energies, 6 runs (8 atoms, 75 k-points): from 6 s (bands at 5 k-points) to 24 s (bands at 169 k-points) on 4 vCPUs (Intel Xeon), summing to 74 s.", "Together these used 59 vCPU-minutes."]}}